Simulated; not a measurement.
{"step": "CCCC* → CCC* + C*", "face": "CoAl(110)", "about": "Part of a survey of atoms and small clusters of C, B, Si and P, some with N or O, which a precursor or co-reactant might leave in the thermal atomic layer deposition of CoAl on itself. The slab was cut from the crystal at rev-vdW-DF2's lattice (a = 2.839 Å), and is 6.2 Å thick, with its lowest 50% of atoms held and Al and Co outermost. It's the face that NiAl and RhAl have lowest in rev-vdW-DF2, and its surface energy is 5% above that of CoAl's own lowest, (210), at the middle of the film's range of chemical potentials. In rev-vdW-DF2's tests of this slab with Cl, CO and an adatom, a finer k-mesh than the energies' moved an energy of adsorption by up to 0.02 eV (0.8%), a wider cell (where the site was the same) by 0.006 eV (0.3%), and more held layers by 0.04 eV (1.9%), where the percentages are of those energies' mean size. The clean slab has no moment in rev-vdW-DF2, but r²SCAN+rVV10 has a magnetic state that is 41 meV an atom lower, which isn't used.", "method": "Plane-wave PAW DFT in our DFT code. rev-vdW-DF2 made the structures and vibrations, from starts that learned potentials proposed, and r²SCAN+rVV10, optB88-vdW and RPBE are single points on those structures. optB88-vdW is close kin to rev-vdW-DF2, so their agreement shows little, and RPBE has no dispersion, so it binds large fragments too weakly. A star marks what is adsorbed. Each fragment is alone in its cell on a clean face, where a film that grows is crowded and rough. Energies are electronic, with no zero-point energy unless they say so. The slab is Al32Co32, with its lowest 32 atoms held, in a cell of 0.91 nm² by 22.5 Å, with a dipole correction. Its k-mesh is 2×2 shifted for structures and 3×3 shifted for energies, which are extrapolated from a Gaussian smearing of 0.2 eV. Each energy had a search for lower electronic states. rev-vdW-DF2's also tested for a magnet, and the other methods have spin only where it found one. Wavenumbers are with the slab held still, so by the reduced mass the stretch of a bond to one of its atoms is too low, by up to about half where that atom is much the lighter. Reactants and products are each at their lowest found, and apart, from runs that aren't among those timed here. Atoms count as bonded within 1.22 times the sum of their covalent radii plus 0.1 Å, and hollows of different stacking aren't told apart.", "search": "The learned potential PET-MAD began 18 scans and 40 guesses with the bonds half made, and refined the lowest, which it also tried at 24 other places. Another learned potential climbed from 32 copies of the lowest tops. DFT tried 1 of the lowest paths, and a lower one may exist. Moves between sites and conformers are taken to be faster than the step. One calculator jumped between all these structures, which is the likely cause of any warning on its trajectory's energy.", "known_errors": ["Against 15 barriers of small molecules on Ru, Rh, Ir and NiAl, derived from measurements (three are those of functionals that match molecular beams, one of them RPBE), the mean absolute error was 0.41 eV (46% of the mean size) in rev-vdW-DF2, 0.50 (55%) in r²SCAN+rVV10, 0.35 (39%) in optB88-vdW and 0.16 (18%) in RPBE. On average rev-vdW-DF2 put the 7 from the gas 0.56 eV (77%) too low, the 5 splittings on the surface 0.29 eV (31%) too low and the 3 recombinations 0.28 eV (22%) too high. In rev-vdW-DF2, 29 differences between them of over 0.2 eV (0.87 on average) were 58% off, and 86% had the right sign. So rev-vdW-DF2 missed our pass mark (0.2 eV and 25%, with differences under 50% off and 85% right in sign). RPBE met it. Trends between faces are barely tested. No measured case had a halogen, a precursor or a large ligand, or was on Mo or a silicide.", "No measured case had B, Si, P, a bare cluster or a C–C scission, and the error in an energy of formation grows with each atom.", "A random 162 steps were searched again on PET-MAD alone, about three times as hard and from another seed. In rev-vdW-DF2 its top was over 0.1 eV lower (about 14% of a typical barrier) in 24, and that much higher in 11. Only 10 of the lower ones were converged saddles that lead to the products, and those were at most 0.5 eV lower.", "As a test of the program alone, VASP made r²SCAN+rVV10 single points on the same structures for 1099 steps of smaller fragments without spin. Its barriers differed from our DFT code's by a mean 0.004 eV (0.6% of their mean size), and by at most 0.03."], "outcome": "The top is a saddle that was converged on DFT's forces, with a negative curvature along its mode. DFT relaxations from its two sides gave the structures before and after it. Those could stop at 0.05 eV/Å, so either may be a shelf and no true minimum.", "top_above_the_reactants_eV": {"rev-vdW-DF2": 1.55, "r²SCAN+rVV10": 1.57, "optB88-vdW": 1.58, "RPBE": 1.67, "range": "0.12 eV, 8% of their mean size (0.03 eV without RPBE)"}, "reaction_energy_eV": {"rev-vdW-DF2": -0.02, "r²SCAN+rVV10": -0.1, "optB88-vdW": -0.02, "RPBE": 0.09, "range": "0.19 eV, of values near zero (0.08 eV without RPBE)", "signs": "differ, but only by RPBE's"}, "rates": {"about": "By transition-state theory, at kT/h over the highest in free energy of the top and the two sides, with no tunnelling, diffusion or count of equivalent paths. Where two fragments meet, a constant is per site, and is to be multiplied by both coverages. The adsorbate's atoms vibrate harmonically on a rigid slab, with imaginary modes and those under 50 cm⁻¹ raised to that, which understates the entropy of what is loosely bound.", "°C": [200, 300, 400], "forward": {"rev-vdW-DF2_zero_point_change_to_the_top_eV": -0.06, "rev-vdW-DF2_prefactor_over_the_top_at_300_°C_per_s": "6.8e+12", "log10_rate_constant_per_s": {"rev-vdW-DF2": [-3.1, -0.3, 1.7], "r²SCAN+rVV10": [-3.4, -0.5, 1.5], "optB88-vdW": [-3.5, -0.6, 1.4], "RPBE": [-4.3, -1.3, 0.8], "range": [1.2, 1.0, 0.9], "range_without_RPBE": [0.4, 0.3, 0.3]}}, "backward": {"rev-vdW-DF2_zero_point_change_to_the_top_eV": -0.03, "rev-vdW-DF2_prefactor_over_the_top_at_300_°C_per_s": "5.8e+12", "log10_rate_constant_per_s": {"rev-vdW-DF2": [-3.7, -0.8, 1.2], "r²SCAN+rVV10": [-4.8, -1.7, 0.5], "optB88-vdW": [-4.0, -1.1, 1.0], "RPBE": [-3.8, -0.9, 1.2], "range": [1.1, 0.9, 0.7], "range_without_RPBE": [1.1, 0.9, 0.7]}}}, "in_rev-vdW-DF2": {"apart": {"CCCC*": "C to 1 Al and 2 Co (×2); C to 2 Al and 1 Co (×2)", "C*": "C to 3 Al and 2 Co", "CCC*": "C to 1 Al and 2 Co (×2); C to 1 Co"}, "along_the_path": {"before": {"eV_against_the_top_on_the_structures_mesh": -1.24, "parting_C1–C2_Å": 1.36, "bonded": "C to 1 Al and 2 Co (×2); C to 1 Al and 1 Co (×2)"}, "top": {"eV_against_the_top_on_the_structures_mesh": 0.0, "parting_C1–C2_Å": 2.0, "bonded": "C to 2 Al and 2 Co; C to 2 Al and 1 Co; C to 1 Al and 1 Co; C to 1 Al and 2 Co"}, "after": {"eV_against_the_top_on_the_structures_mesh": -0.43, "parting_C1–C2_Å": 2.74, "bonded": "C to 3 Al and 2 Co; C to 2 Al and 1 Co; C to 1 Al and 1 Co; C to 1 Al and 2 Co"}}, "at_the_top": {"bonds_to_the_slab_Å": {"C1–Co(s)": [1.75, 1.82], "C1–Al(s)": [2.07, 2.09], "C2–Co(s)": [1.84], "C2–Al(s)": [2.21, 2.25], "C3–Al(s)": [2.11], "C3–Co(s)": [2.2], "C4–Co(s)": [1.82, 1.97], "C4–Al(s)": [2.14]}, "own_bonds_Å": {"C2–C3": 1.35, "C3–C4": 1.36}, "bader_charge_e": -2.97, "bader_charges_e": {"C1": -1.33, "C2": -0.57, "C3": -0.48, "C4": -0.59}, "work_function_eV": {"clean": 5.0, "with_it": 5.08}, "d_band_centre_of_the_bonded_atoms_when_clean_eV": -0.72, "largest_move_of_a_slab_atom_Å": 0.39, "wavenumbers_cm-1": "366i 231 310 352 379 450 492 529 553 755 1120 1457", "structure_Å": "C1 0.00 0.00 0.53; C2 -0.30 1.83 1.27; C3 -1.58 2.21 1.46; C4 -2.89 2.00 1.15; Al(s) -1.64 1.02 -0.28; Al(s) 1.65 -1.13 0.01; Co(s) 1.01 1.44 0.04; Co(s) -0.98 -1.30 -0.11; Al(s) 0.02 3.63 -0.05; Co(s) -2.49 3.48 -0.09; Co(s) -4.03 1.29 -0.08"}}, "doubts": ["Some of these results are doubtful; see the notes after them."], "notes_on_the_results": {"doubts": ["CCC* has a moment, but r²SCAN+rVV10 would make the whole slab a magnet. So that method ran without spin, and its energy includes rev-vdW-DF2's change with spin, of -0.00 eV.", "CCC* had the program's warning on its electronic state: unconfirmed state."]}, "run_times": ["a search for a fragment's poses with the learned potential PET-MAD (68 atoms): 383 s on 16 vCPUs (Intel Xeon).", "a search for a step's saddles with the learned potential PET-MAD (68 atoms): 531 s on 16 vCPUs (AMD EPYC).", "rev-vdW-DF2 search for a saddle and its ends in our DFT code, with the learned potential PET-MAD choosing the steps (68 atoms): 321 s on 16 vCPUs (AMD EPYC).", "rev-vdW-DF2 relaxation of a slab in our DFT code (64 atoms): 17 s on 16 vCPUs (AMD EPYC).", "rev-vdW-DF2 single point on a slab in our DFT code, with a search for lower electronic states, 3 runs (64 to 68 atoms): 11 to 295 s each on 16 vCPUs (AMD EPYC).", "r²SCAN+rVV10 single point on a slab in our DFT code, with a search for lower electronic states, 2 runs (64 to 68 atoms): 62 to 112 s each on 16 vCPUs (AMD EPYC).", "optB88-vdW single point on a slab in our DFT code, with a search for lower electronic states, 2 runs (64 to 68 atoms): 23 to 37 s each on 16 vCPUs (AMD EPYC, Intel Xeon).", "RPBE single point on a slab in our DFT code, with a search for lower electronic states, 2 runs (64 to 68 atoms): 15 to 28 s each on 16 vCPUs (AMD EPYC).", "searches for saddles and their ends with a learned potential, and not DFT (68 atoms): 19 s on one shared H100.", "rev-vdW-DF2 force constants of an adsorbate by finite differences in our DFT code (68 atoms): 724 s on 16 vCPUs (Intel Xeon)."]}